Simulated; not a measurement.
{"material": "amorphous Zn₈₀Mg₁₁Ga₉ oxide", "nominal_atomic_percent": {"Ga": 4.4, "Mg": 5.38, "O": 51.1, "Zn": 39.12}, "how_its_cells_were_made": "The learned potential PET-MAD-S 1.6 cooled 6 melts of about 100 atoms (starting temperature 2300 to 2500 K) at 51 to 160 K/ps, with its pressure corrected to DFT's, to 45% of their starting temperature, and then to 300 K in a few ps. VASP, in r²SCAN+rVV10 without spin, then relaxed each glass's atoms and volume at 0 K. Springs kept the hot anions from pairing. So fast a quench leaves more disorder than a real glass has, and the composition may really crystallise or unmix.", "cell": "Number 5 of 6. One cell's values scatter about the glass's.", "atoms_in_the_cell": {"Ga": 4, "Mg": 6, "O": 51, "Zn": 39}, "structure": {"method": "A learned potential's quench, last relaxed in r²SCAN+rVV10 by our DFT code.", "cubic_cell_side_angstrom": 10.653, "positions_angstrom": {"Ga": [[4.62, 6.94, 0.16], [2.6, 7.77, 3.82], [9.81, 0.59, 4.23], [6.81, 10.39, 8.08]], "Mg": [[7.54, 6.2, 10.03], [3.62, 9.84, 7.53], [5.29, 9.43, 5.35], [10.3, 1.52, 1.01], [6.22, 7.59, 3.24], [4.61, 1.97, 7.53]], "O": [[8.47, 7.89, 10.39], [3.57, 0.78, 8.82], [6.08, 10.11, 9.75], [8.06, 1.16, 4.36], [4.04, 5.27, 4.64], [2.34, 3.43, 9.77], [10.58, 5.38, 0.25], [6.19, 3.23, 3.22], [9.33, 4.17, 3.01], [3.58, 3.88, 1.53], [3.13, 0.45, 1.32], [4.54, 8.26, 6.73], [5.52, 3.24, 9.14], [7.43, 4.65, 0.5], [8.44, 3.66, 5.82], [0.97, 4.45, 5.16], [9.35, 6.67, 5.63], [5.32, 6.35, 1.76], [4.36, 8.27, 3.82], [8.86, 2.41, 0.04], [10.04, 9.59, 5.03], [0.96, 5.86, 7.91], [6.32, 5.76, 6.75], [2.98, 2.13, 4.09], [0.4, 0.69, 9.97], [5.63, 2.89, 6.01], [7.59, 8.76, 7.55], [1.78, 9.38, 3.33], [9.53, 7.38, 2.63], [1.91, 7.47, 5.51], [0.18, 1.9, 4.97], [5.44, 0.17, 6.91], [6.99, 5.85, 3.81], [5.76, 6.65, 9.41], [3.57, 5.52, 7.64], [10.58, 3.16, 8.11], [2.98, 6.12, 10.44], [2.4, 10.39, 6.05], [10.53, 8.94, 7.84], [2.85, 2.78, 6.89], [0.9, 2.9, 1.76], [6.51, 9.31, 2.03], [10.26, 0.19, 2.45], [2.65, 8.8, 8.88], [0.71, 8.67, 0.54], [3.95, 8.59, 0.71], [2.19, 6.51, 2.56], [4.96, 0.2, 3.91], [7.0, 8.83, 4.65], [8.67, 5.89, 8.5], [7.96, 1.2, 7.98]], "Zn": [[2.78, 2.2, 2.11], [4.16, 3.59, 10.42], [0.88, 9.46, 9.37], [1.45, 10.18, 1.54], [0.54, 6.18, 6.03], [5.31, 4.95, 8.17], [9.28, 4.17, 1.07], [7.98, 3.12, 3.9], [8.22, 5.43, 6.66], [4.55, 9.69, 2.25], [10.29, 4.93, 8.99], [2.17, 7.52, 0.9], [7.19, 9.16, 0.29], [9.15, 7.85, 8.48], [6.48, 4.81, 2.17], [8.52, 8.49, 5.73], [8.93, 6.0, 3.8], [6.07, 7.53, 7.61], [2.09, 4.21, 7.99], [3.81, 5.41, 2.7], [1.69, 4.53, 0.65], [0.47, 3.53, 3.53], [2.89, 3.87, 5.25], [10.3, 3.37, 6.24], [7.04, 10.43, 3.5], [9.61, 1.68, 8.91], [2.48, 6.91, 8.61], [4.06, 10.15, 10.18], [5.93, 4.73, 5.08], [10.46, 8.85, 3.23], [7.18, 2.99, 10.08], [0.92, 9.09, 6.26], [2.96, 0.09, 4.17], [1.99, 1.6, 9.45], [5.03, 2.12, 4.26], [7.36, 2.12, 6.39], [3.76, 6.65, 6.06], [9.99, 7.23, 0.81], [1.78, 1.53, 5.98]]}}, "density": {"method": "The volume that VASP's r²SCAN+rVV10 gave after the learned potential's quench.", "known_error": "It was 4% from the measured density (root mean square) in 45 oxide glasses and dense films.", "g_per_cm3": 5.21}, "thermal_conductivity": {"method": "Calculated by the harmonic theory of Allen and Feldman, in r²SCAN+rVV10 without spin, by our plane-wave PAW DFT code. That relaxed the cell's atoms again at its volume, to 0.003 eV/Å, and found its force constants by perturbation theory, at 500 eV and Γ. They were interpolated to 4×4×4 wavevectors, with the long-ranged forces of the Born charges. A mode's diffusivity sums its couplings to the others by the heat flux, and we gave that sum's delta function a Gaussian's standard deviation of 1 meV, which is four spacings of the lower half of the modes. The modes have Bose–Einstein statistics, and the structure is frozen at every temperature. Anharmonicity, the long free paths of sound waves, any electrons' heat and a film's interfaces are left out.", "known_error": "It usually reads low, and it failed its check on films. For about 55 bulk oxide glasses at room temperature, it gave a median 0.8 of the measured value, and 0.65 to 1.1 for eight in ten. About a quarter of those were measured as diffusivities, which we multiplied by our own heat capacities. For 19 oxide and nitride films the median was 0.8 too, but that range was 0.5 to 1.6, and it predicted the changes between one laboratory's films no better than assuming none. In–Zn and In–Ga–Zn oxides read 0.45 to 0.75, and no oxide of Hf or Zr could be checked. Other temperatures are nearly unchecked, and the cold values can be much lower still, as Si₃N₄'s was at 100 K.", "at_300_k_w_per_m_k": 0.77, "along_x_y_and_z_at_300_k_w_per_m_k": [0.744, 0.769, 0.797], "by_temperature_w_per_m_k": {"100 K": 0.467, "150 K": 0.592, "200 K": 0.675, "250 K": 0.732, "300 K": 0.77, "400 K": 0.817, "500 K": 0.842, "600 K": 0.856}}, "dielectric_response": {"method": "Perturbation theory in r²SCAN+rVV10 by our DFT code, on a shifted 2×2×2 mesh, with the ions' part from the harmonic modes at Γ. One soft mode can dominate that part in a cell.", "known_error": "These weren't themselves checked against measurements. In 356 oxide cells both constants were a median 2% above those of a method in VASP, whose static constant erred by about 25% against measured oxides. That one was 1.6 to 1.8 times too high for five of nine films with much La or Zr, and only 0.4 to 0.6 of the four highest measured constants, those of Nb₂O₅, SrTa₂O₆, LaLuO₃ and a bismuth borate.", "electronic_dielectric_constant": 4.0, "static_dielectric_constant": 12.6, "mean_born_charges_e": {"Ga": 2.73, "Mg": 2.01, "O": -2.02, "Zn": 2.06}}, "notes_on_the_results": {"remarks": ["2 of the 6 melts showed Bragg peaks at first, and ended amorphous only when cooled again, faster."]}, "run_times": ["r²SCAN+rVV10 relaxation, perturbation theory with a field and Allen–Feldman sums in our DFT code (100 atoms): 612 s on 16 vCPUs (AMD EPYC)."]}